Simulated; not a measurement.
{"formula": "LiVO(PO4)", "space_group": "Pnma", "property": "phonon spectrum", "method": {"name": "harmonic phonons by finite displacements in r²SCAN+U", "program": "The DFT code for the forces and phonopy 4.13 for the interpolation, with our own scripts for the force constants and sums", "known_error": "In our tests of r²SCAN on magnetic insulators, mostly with a U, the highest optical frequency at Γ, without any longitudinal shift, was typically 1% from the measured one and at worst 35% (17 crystals), and the entropy, which lacks the spins' part, up to 22% too low (4)."}, "notes": ["The force constants are from frozen waves at 8 distinct wavevectors, on a superlattice that is at least 12 Å across.", "The LO–TO splitting is from Born charges and ε∞ found by perturbation theory with PBEsol+U, on the crystal as relaxed in PBEsol+U, with a U of 2.4 eV on V, so the longitudinal modes and the highest frequency are less sure than the rest.", "The optical frequencies at Γ are without the shift of the longitudinal modes.", "The sums over the modes are given whether or not the crystal survives to each temperature, and leave out anharmonicity, thermal expansion and the spins' part.", "An instability between the calculated wavevectors could be missed, as could a weak one to a uniform strain.", "The Debye temperature is that of a Debye spectrum with the same mean frequency, and can lie far from the usual one, which rests on the sound waves.", "The dispersion's lines are in the reciprocal axes of the conventional cell, and run from Γ up to the wave that doubles the primitive cell. A point with * is interpolated, which is least sure for the lowest branches, and can make a real mode imaginary. At ζ = 0 the longitudinal modes have their shift for that direction. Only the lowest and the highest modes are listed, and … stands for the rest.", "Wavevectors q are in the reciprocal axes of the conventional cell.", "The remaining notes are on the crystal's structure and ground state.", "r²SCAN+U can choose the wrong magnetic order, or give one to a crystal that really has none.", "A U can give moments to a compound with one d electron that really has none, as it does the metal SrVO₃, and VO₂, whose ions really pair."], "structure": {"cell": {"a": 7.374, "b": 6.297, "c": 7.215}, "sites": [["Li", "4a", 0, 0, 0], ["V", "4c", 0.1716, 0.25, 0.2792], ["P", "4c", 0.3744, 0.25, 0.8742], ["O", "4c", 0.0467, 0.25, 0.5097], ["O", "4c", 0.2035, 0.25, -0.0012], ["O", "4c", 0.3864, 0.25, 0.3413], ["O", "8d", 0.1286, 0.5555, 0.245]], "relaxed_in": "r²SCAN+U (U = 1 eV on V)", "starting_structure": "a calculated one from the Materials Project"}, "values": {"has_imaginary_modes": false, "highest_frequency_cm-1": 1204, "optical_frequencies_at_gamma_cm-1": [103, 103, 131, 144, 150, 150, 171, 177, 180, 185, 189, 191, 202, 207, 212, 218, 219, 223, 228, 232, 241, 249, 255, 256, 256, 261, 261, 271, 272, 272, 295, 298, 300, 305, 311, 321, 330, 331, 332, 336, 349, 359, 359, 363, 393, 397, 398, 410, 412, 414, 419, 419, 430, 430, 433, 435, 455, 455, 463, 467, 505, 554, 559, 563, 565, 603, 610, 619, 624, 628, 628, 629, 652, 825, 827, 921, 931, 977, 980, 986, 991, 991, 992, 1002, 1006, 1023, 1030, 1050, 1058, 1067, 1111, 1148, 1151], "highest_longitudinal_frequency_at_gamma_cm-1": 1204, "frequencies_at_zone_boundary_cm-1": {"q = (1/2, 0, 0)": [82, 82, 96, 96, 122, 122, 136, 136, 152, 152, 167, 167, 174, 174, 187, 187, 210, 210, 216, 216, 236, 236, 237, 237, 256, 256, 260, 260, 262, 262, 275, 275, 289, 289, 293, 293, 307, 307, 320, 320, 332, 332, 341, 341, 380, 380, 388, 388, 406, 406, 412, 412, 414, 414, 422, 422, 435, 435, 449, 449, 463, 463, 489, 489, 559, 559, 561, 561, 602, 602, 609, 609, 633, 633, 650, 650, 886, 886, 919, 919, 982, 982, 990, 990, 997, 997, 1006, 1006, 1026, 1026, 1063, 1063, 1111, 1111, 1166, 1166], "q = (0, 0, 1/2)": [94, 94, 100, 100, 107, 107, 134, 134, 146, 146, 171, 171, 182, 182, 184, 184, 207, 207, 214, 214, 237, 237, 240, 240, 250, 250, 256, 256, 270, 270, 284, 284, 288, 288, 300, 300, 303, 303, 309, 309, 332, 332, 335, 335, 366, 366, 377, 377, 394, 394, 414, 414, 429, 429, 432, 432, 438, 438, 445, 445, 472, 472, 512, 512, 544, 544, 574, 574, 588, 588, 623, 623, 639, 639, 650, 650, 825, 825, 929, 929, 985, 985, 991, 991, 996, 996, 1011, 1011, 1036, 1036, 1050, 1050, 1087, 1087, 1185, 1185], "q = (1/2, 0, 1/2)": [96, 96, 104, 104, 109, 109, 123, 123, 154, 154, 183, 183, 190, 190, 191, 191, 213, 213, 213, 213, 214, 214, 223, 223, 256, 256, 259, 259, 265, 265, 288, 288, 290, 290, 303, 303, 306, 306, 310, 310, 329, 329, 338, 338, 380, 380, 393, 393, 395, 395, 397, 397, 416, 416, 429, 429, 435, 435, 450, 450, 471, 471, 476, 476, 544, 544, 574, 574, 609, 609, 622, 622, 637, 637, 649, 649, 888, 888, 914, 914, 982, 982, 994, 994, 994, 994, 998, 998, 1040, 1040, 1044, 1044, 1089, 1089, 1179, 1179], "q = (0, 1/2, 0)": [97, 97, 123, 123, 142, 142, 155, 155, 168, 168, 175, 175, 198, 198, 205, 205, 213, 213, 218, 218, 223, 223, 234, 234, 237, 237, 247, 247, 279, 279, 294, 294, 296, 296, 302, 302, 311, 311, 316, 316, 333, 333, 353, 353, 368, 368, 376, 376, 403, 403, 406, 406, 421, 421, 437, 437, 440, 440, 456, 456, 471, 471, 480, 480, 537, 537, 553, 553, 611, 611, 623, 623, 648, 648, 650, 650, 826, 826, 922, 922, 981, 981, 982, 982, 1006, 1006, 1018, 1018, 1041, 1041, 1066, 1066, 1134, 1134, 1152, 1152], "q = (0, 1/2, 1/2)": [101, 101, 115, 115, 136, 136, 155, 155, 163, 163, 165, 165, 191, 191, 203, 203, 218, 218, 227, 227, 238, 238, 239, 239, 247, 247, 255, 255, 269, 269, 288, 288, 291, 291, 302, 302, 312, 312, 319, 319, 322, 322, 354, 354, 362, 362, 378, 378, 381, 381, 420, 420, 424, 424, 437, 437, 444, 444, 451, 451, 472, 472, 482, 482, 548, 548, 557, 557, 591, 591, 639, 639, 645, 645, 649, 649, 825, 825, 926, 926, 977, 977, 986, 986, 1005, 1005, 1014, 1014, 1044, 1044, 1056, 1056, 1130, 1130, 1162, 1162], "q = (1/2, 1/2, 1/2)": [120, 120, 120, 120, 155, 155, 155, 155, 169, 169, 169, 169, 187, 187, 187, 187, 214, 214, 214, 214, 233, 233, 233, 233, 244, 244, 244, 244, 286, 286, 286, 286, 296, 296, 296, 296, 315, 315, 315, 315, 355, 355, 355, 355, 363, 363, 363, 363, 396, 396, 396, 396, 430, 430, 430, 430, 444, 444, 444, 444, 472, 472, 472, 472, 547, 547, 547, 547, 621, 621, 621, 621, 649, 649, 649, 649, 891, 891, 891, 891, 980, 980, 980, 980, 1009, 1009, 1009, 1009, 1048, 1048, 1048, 1048, 1147, 1147, 1147, 1147], "q = (1/2, 1/2, 0)": [126, 126, 126, 126, 152, 152, 152, 152, 171, 171, 171, 171, 185, 185, 185, 185, 214, 214, 214, 214, 234, 234, 234, 234, 249, 249, 249, 249, 282, 282, 282, 282, 294, 294, 294, 294, 311, 311, 311, 311, 346, 346, 346, 346, 372, 372, 372, 372, 400, 400, 400, 400, 429, 429, 429, 429, 449, 449, 449, 449, 479, 479, 479, 479, 544, 544, 544, 544, 607, 607, 607, 607, 654, 654, 654, 654, 890, 890, 890, 890, 981, 981, 981, 981, 1011, 1011, 1011, 1011, 1053, 1053, 1053, 1053, 1145, 1145, 1145, 1145]}, "dispersion_cm-1": {"(ζ, 0, 0)": {"ζ = 0": [0, 0, 0, 102, 103, 131, 144, 150, 151, 171, 177, 180, 185, 189, 191, 202, 207, "…", 1067, 1104, 1111, 1148, 1179], "ζ = 1/4*": [43, 53, 68, 102, 111, 128, 135, 149, 157, 157, 159, 176, 179, 186, 197, "…", 1066, 1106, 1113, 1154, 1175], "ζ = 1/2": [82, 82, 96, 96, 122, 122, 136, 136, 152, 152, 167, 167, 174, 174, 187, 187, 210, 210, 216, 216, 236, 236, 237, 237, 256, 256, 260, 260, 262, 262, "…", 1006, 1006, 1026, 1026, 1063, 1063, 1111, 1111, 1166, 1166]}, "(0, ζ, 0)": {"ζ = 0": [0, 0, 0, 102, 103, 131, 144, 150, 151, 171, 177, 180, 185, 189, 192, 202, 207, "…", 1067, 1111, 1144, 1148, 1151], "ζ = 1/4*": [51, 62, 112, 120, 126, 139, 148, 150, 170, 173, 173, 181, 182, 197, 198, "…", 1066, 1119, 1144, 1149, 1150], "ζ = 1/2": [97, 97, 123, 123, 142, 142, 155, 155, 168, 168, 175, 175, 198, 198, 205, 205, 213, 213, 218, 218, 223, 223, 234, 234, 237, 237, 247, 247, 279, 279, "…", 1018, 1018, 1041, 1041, 1066, 1066, 1134, 1134, 1152, 1152]}, "(0, 0, ζ)": {"ζ = 0": [0, 0, 0, 102, 103, 131, 144, 150, 151, 171, 177, 180, 185, 189, 191, 202, 207, "…", 1058, 1067, 1111, 1151, 1204], "ζ = 1/4*": [53, 55, 82, 98, 103, 131, 134, 148, 148, 157, 161, 176, 186, 186, 188, "…", 1054, 1076, 1100, 1165, 1199], "ζ = 1/2": [94, 94, 100, 100, 107, 107, 134, 134, 146, 146, 171, 171, 182, 182, 184, 184, 207, 207, 214, 214, 237, 237, 240, 240, 250, 250, 256, 256, 270, 270, "…", 1011, 1011, 1036, 1036, 1050, 1050, 1087, 1087, 1185, 1185]}}, "density_of_states": {"bin_width_cm-1": 100, "percent_of_modes": [2, 15, 21, 15, 14, 5, 8, 0, 2, 7, 8, 4]}, "mean_frequency_cm-1": 480, "mean_frequency_by_element_cm-1": {"Li": 323, "V": 351, "P": 645, "O": 504}, "debye_temperature_of_the_mean_frequency_K": 921, "widest_gap_cm-1": 169, "branch_groups": [{"branches": 68, "range_cm-1": [0, 574], "kinetic_energy_percent": {"O": 59, "Li": 17, "V": 15}}, {"branches": 8, "range_cm-1": [588, 656], "kinetic_energy_percent": {"O": 67, "P": 25}}, {"branches": 4, "range_cm-1": [825, 931], "kinetic_energy_percent": {"O": 74, "V": 20}}, {"branches": 16, "range_cm-1": [976, 1204], "kinetic_energy_percent": {"O": 71, "P": 28}}], "zero_point_energy_meV_per_atom": 89.3, "vibrational_free_energy_meV_per_atom": {"50 K": 89, "100 K": 88, "200 K": 82, "298 K": 70, "600 K": 1, "1000 K": -143}, "vibrational_entropy_J_per_K_mol_atoms": {"50 K": 0.5, "100 K": 2.8, "200 K": 9.0, "298 K": 14.9, "600 K": 28.4, "1000 K": 40.1}, "isochoric_heat_capacity_J_per_K_mol_atoms": {"50 K": 1.4, "100 K": 5.7, "200 K": 12.6, "298 K": 16.5, "600 K": 21.8, "1000 K": 23.6}, "isochoric_specific_heat_at_298_K_J_per_g_K": 0.784, "mean_on_site_force_constant_N_per_m": {"Li": 48, "V": 514, "P": 984, "O": 335}, "rms_displacement_along_one_axis_at_298_K_Å": {"Li": 0.128, "V": 0.062, "P": 0.061, "O": 0.086}, "rms_displacement_along_one_axis_at_0_K_Å": {"Li": 0.092, "V": 0.037, "P": 0.038, "O": 0.057}, "rms_displacement_by_axis_at_298_K_Å": {"Li": {"a": 0.144, "b": 0.125, "c": 0.113}, "V": {"a": 0.066, "b": 0.059, "c": 0.061}, "P": {"a": 0.067, "b": 0.057, "c": 0.058}, "O": {"a": 0.088, "b": 0.09, "c": 0.08}}}, "ground_state": {"method": "r²SCAN+U", "program": "dft", "energy_above_hull_meV_per_atom": 0, "magnetic_order": "antiferromagnetic"}, "notes_on_the_results": {"notes": ["The zone's boundary is listed only where a wave doubles the cell. The softest mode there has 52% of its kinetic energy on O, 25% on V and 19% on P, and moves the atoms mostly along b. O moves furthest.", "The forces are those of its calculated antiferromagnetic order at 0 K."]}, "run_times": {"this_property": ["r²SCAN+U single point, 127 runs (spin-polarised): from 40 s (32 atoms, 128 k-points) to 2.9 min (64 atoms, 64 k-points) on 16 vCPUs (AMD EPYC), summing to 3.9 h.", "PBEsol+U single point, 2 runs (32 atoms, 36 k-points, spin-polarised): 27 to 30 s each on 4 vCPUs (AMD EPYC).", "PBEsol+U single point (32 atoms, 120 k-points, spin-polarised): 28 s on 16 vCPUs (AMD EPYC).", "PBEsol+U search for the lowest filling of the orbitals (32 atoms, 8 k-points, spin-polarised, light settings): 31 s on 4 vCPUs (AMD EPYC).", "PBEsol+U relaxation (32 atoms, 36 k-points, spin-polarised, 7 steps): 25 s on 16 vCPUs (AMD EPYC).", "PBEsol+U single point with band energies, 3 runs (32 atoms, 120 k-points, spin-polarised): from 31 s (bands at 7 k-points) to 35 s (bands at 55 k-points) on 16 vCPUs (AMD EPYC), summing to 99 s.", "PBEsol+U DFPT permittivity and Born charges with their ground state (32 atoms, 48 k-points, further k-points of its own for the field's response, spin-polarised): 78 s on 16 vCPUs (AMD EPYC).", "phonopy, phonon spectrum and thermal properties from given force constants (32 atoms): 8 s on 4 vCPUs (AMD EPYC).", "phonopy, phonon density of states from given force constants (32 atoms): 4 s on 4 vCPUs (AMD EPYC).", "phonopy, phonon dispersion from given force constants (32 atoms): 2 s on 4 vCPUs (AMD EPYC).", "Together these used 64 vCPU-hours."]}}